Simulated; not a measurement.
{"formula": "K2Fe2Cl7", "space_group": "C2/m", "property": "magnetic ground state among collinear orders", "method": {"name": "r²SCAN+U+rVV10 (U = 2.5 eV on Fe)", "program": "dft", "known_error": "On oxides and halides with a U in our tests, it told rightly whether a magnet has a net moment or is an antiferromagnet in 158 of 184, missed measured ordered moments by 0.3 μB on average, and gave an order to 10 of 11 that really have none. Its competing phases and elements may have used any of our builds. Put on one zero, their energies agreed within 0.13 meV per atom in nine of ten, but about one magnetic run in fifty ended in another state."}, "notes": ["The moments are spins alone, and a site's is that within a sphere whose radius is about 0.4 of its atom's shortest bond.", "A label such as Cl1 counts that element's sites, in the structure's order.", "In our tests on five chlorides and bromides, the gap in r²SCAN with a U was up to 1.5 eV too narrow."], "caution": "Some of these results are doubtful; see the notes after them.", "values": {"magnetic_order": "antiferromagnetic", "kind_of_order_is_decided_in_this_method": true, "net_moment_μB_per_formula_unit": 0.0, "site_moments_μB": {"Fe": [3.72, -3.72], "Cl1": [0.14, -0.14], "Cl2": [0.09, -0.09], "Cl3": [0.09, -0.09]}, "list_of_orders": [{"order": "the ground state's order (spins opposed in none of the Fe–Fe pairs at 4.77 Å, none at 4.87 Å, none at 5.63 Å and all at 6.54 Å)", "energy_meV_per_magnetic_atom": -1.1}, {"order": "spins opposed in none of the Fe–Fe pairs at 4.77 Å, all at 4.87 Å, half at 5.63 Å and none at 6.54 Å", "energy_meV_per_magnetic_atom": -0.6}, {"order": "spins opposed in none of the Fe–Fe pairs at 4.77 Å, none at 4.87 Å, none at 5.63 Å and half at 6.54 Å", "energy_meV_per_magnetic_atom": -0.6}, {"order": "spins opposed in none of the Fe–Fe pairs at 4.77 Å, none at 4.87 Å, all at 5.63 Å and none at 6.54 Å", "energy_meV_per_magnetic_atom": -0.3}, {"order": "parallel spins", "energy_meV_per_magnetic_atom": 0}, {"order": "spins opposed in all of the Fe–Fe pairs at 4.77 Å, none at 4.87 Å, half at 5.63 Å and none at 6.54 Å", "energy_meV_per_magnetic_atom": 114}]}, "structure": {"cell": {"a": 9.529, "b": 11.173, "c": 6.544, "beta": 97.72}, "sites": [["K", "4g", 0, 0.2764, 0], ["Fe", "4i", 0.2424, 0, 0.4436], ["Cl", "2c", 0, 0, 0.5], ["Cl", "4i", 0.3682, 0, 0.7559], ["Cl", "8j", 0.2616, 0.1668, 0.2611]], "relaxed_in": "r²SCAN+U+rVV10 (U = 2.5 eV on Fe)", "starting_structure": "a calculated one from the Alexandria database"}, "ground_state": {"method": "r²SCAN+U+rVV10", "program": "dft", "energy_above_hull_meV_per_atom": 98}, "notes_on_the_results": {"notes": ["By their coarse meshes of k-points, the list's energies can be several meV off.", "In a separate calculation of its elastic constants at 0 K, a strain lowered the structure's energy, so it came out mechanically unstable. These values are for it undistorted.", "Spins are parallel out to 5.63 Å, and opposed in all of the Fe–Fe pairs at 6.54 Å and in all at 6.92 Å. The pairs that Cl bridges at over 140° are Fe–Cl–Fe at 4.77 Å (180°), all parallel.", "This is the lowest state found from 19 collinear starts. The list's distances and energies, per Fe, are from rougher runs with fewer k-points, on the structure relaxed from parallel spins. With the full k-points, and relaxed only where that promised a gain, this state lies 1.1 meV per Fe below parallel spins. Relaxing this order promised next to no gain, so its structure is the one to which the parallel start relaxed. The list leaves out further states, from −0.2 up. In the list, the state at +114 is a metal.", "A run that starts from free atoms' orbitals, with high parallel spins, ends instead in another insulating state. That lies 9 meV per atom above the lowest state that a search of the orbitals finds, with both on a starting guess that a learned potential had relaxed and DFT hadn't."]}}